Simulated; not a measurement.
{"formula": "Ni(IO3)2·2H2O", "space_group": "Pbca", "property": "orbital make-up of the electronic states", "method": {"name": "r²SCAN+rVV10, with Löwdin's projections of the states", "program": "our DFT code", "known_error": "In our tests on 61 crystals, our DFT code and VASP agreed within 0.05 eV on a centre and 1 point on a share nine times in ten, but another choice of orbitals often changes a share by 10 to 60% of itself, and typically moves a centre by 0.1 eV, or by 0.3 for an early metal's d and 0.7 for a metal's p."}, "notes": ["Our DFT code projects the states on free atoms' orbitals, made orthogonal by Löwdin's method, and our own script averages over energy, so counts and shares are approximate.", "A shell's centre is the mean energy of the middle 80% of its filled states, over all its element's atoms, and its marks are the means around their 10% and 90% points. Its count includes its share of the bonds, so a formally empty shell has one too.", "What a shell has below the lowest energy that is counted, as in the 2s bands of N, O and F, is left out, so its count can be short.", "Energies are from the valence-band top, and states are counted down to −12 eV. A shell may have gaps between its marks, so its centre is a mean and needn't be a level. Weight in a distant band can pull a mark far out, and the centre too.", "The shares of the highest filled and the lowest empty state are means over any states that are degenerate with them. Those within 0.3 eV can differ, since a flatter band nearby can outweigh that state.", "The rest of the states lies in shells that aren't named, such as most elements' outer s, or in no orbital, as between the atoms. Most metals' empty p shells aren't projected on, so their neighbours' counts and shares take in part of that weight.", "These states are calculated without spin–orbit coupling, which would split I 5p.", "The remaining notes are on the crystal's structure and ground state.", "Without a U, the gap in r²SCAN+rVV10 of a compound with moments on an open d shell can be several times too narrow.", "r²SCAN+rVV10 can choose the wrong magnetic order, or give one to a crystal that really has none."], "values": {"filled_shells": {"Ni 3d": {"electrons_per_atom": 8.2, "centre_eV": -1.21, "lower_mark_eV": -4.4, "upper_mark_eV": -0.1}, "H 1s": {"electrons_per_atom": 0.4, "centre_eV": -7.74, "lower_mark_eV": -8.3, "upper_mark_eV": -4.7}, "I 5p": {"electrons_per_atom": 2.2, "centre_eV": -5.97, "lower_mark_eV": -7.4, "upper_mark_eV": -2.8}, "O 2p": {"electrons_per_atom": 4.9, "centre_eV": -3.74, "lower_mark_eV": -7.3, "upper_mark_eV": -1.7}}, "shares_within_0.3_eV_of_the_valence_band_top_percent": {"Ni 3d": 72, "O 2p": 25, "I 5p": 1, "the rest": 2}, "shares_within_0.3_eV_of_the_conduction_band_bottom_percent": {"I 5p": 56, "O 2p": 27, "Ni 3d": 2, "the rest": 14}, "shares_of_the_highest_filled_state_percent": {"Ni 3d": 66, "O 2p": 32, "the rest": 2}, "shares_of_the_lowest_empty_state_percent": {"I 5p": 58, "O 2p": 27, "Ni 3d": 2, "the rest": 14}}, "structure": {"cell": {"a": 6.508, "b": 9.048, "c": 11.988}, "sites": [["Ni", "4a", 0, 0, 0], ["H", "8c", 0.2743, 0.0669, 0.1473], ["H", "8c", 0.249, 0.6053, 0.645], ["I", "8c", 0.2149, 0.2252, 0.3649], ["O", "8c", 0.0527, 0.7104, 0.4492], ["O", "8c", 0.1725, 0.7222, 0.2265], ["O", "8c", 0.1758, 0.0761, 0.8719], ["O", "8c", 0.2413, 0.0183, 0.5971]], "relaxed_in": "r²SCAN+rVV10", "starting_structure": "a measured one from the Crystallography Open Database"}, "ground_state": {"method": "r²SCAN+rVV10", "program": "our DFT code", "energy_above_hull_meV_per_atom": 0, "magnetic_order": "antiferromagnetic"}, "run_times": {"this_property": ["Our DFT code, r²SCAN+rVV10 single point with density of states (60 atoms, 36 k-points, 270-point k-mesh for the density of states, spin-polarised): 7.3 min on 16 vCPUs (AMD EPYC)."]}}